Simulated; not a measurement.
{"formula": "Zn3V4(PO4)6", "space_group": "P-1", "property": "surface energy and band edges", "of": {"face": "(0 1 0)", "termination": "O (out of VO3), with VO2 (out of VO3) at 0.59 Å and P at 0.95 Å beneath it as cut"}, "method": {"name": "r²SCAN+U (U = 1 eV on V) on a slab, with HSE06 for the band edges that are marked so", "program": "dft", "known_error": "Magnets with a gap are untested, and on ten faces of other crystals ionisation energies were on average 0.8 eV too low in r²SCAN and 0.4 eV off in HSE06, and up to 1.7 and 1.1 too low. No slab in those tests had a U."}, "notes": ["The slab was started in the crystal's magnetic order, and no other was tried at the face.", "The band edges are the crystal's own, and leave out the face's states in the gap.", "The moments are sizes, for each element's outermost atoms, however deep those lie. Each is within a sphere whose radius is about 0.4 of its atom's shortest bond, so a change in that bond at the face changes the value by that alone.", "The cut isn't flat, but goes round some atoms.", "The cut breaks 10.6 V–O (2.00 to 2.06 Å) and 3.5 Zn–O (2.02 Å) bonds per nm², for the two new faces together.", "The slab is bare and stoichiometric. A learned potential (PET-OMat) chose its cut and starting positions, from which r²SCAN+U relaxed it, with its middle held. A reconstruction may have been missed.", "The remaining notes are on the crystal's structure and ground state.", "In our tests on oxides, the gap in r²SCAN with a U missed measured ones by 0.5 eV on average, and was about as often too wide as too narrow.", "r²SCAN+U can choose the wrong magnetic order, or give one to a crystal that really has none."], "caution": "Some of these results are doubtful; see the notes after them.", "structure": {"cell": {"a": 6.366, "b": 7.861, "c": 9.366, "alpha": 105.64, "beta": 108.58, "gamma": 101.09}, "sites": [["Zn", "1a", 0, 0, 0], ["Zn", "2i", 0.2831, 0.8129, 0.293], ["V", "2i", 0.0444, 0.7148, 0.5223], ["V", "2i", 0.3894, 0.4618, 0.1143], ["P", "2i", 0.0867, 0.5917, 0.8337], ["P", "2i", 0.2277, 0.1437, 0.7683], ["P", "2i", 0.3964, 0.2305, 0.3676], ["O", "2i", 0.0164, 0.1795, 0.6571], ["O", "2i", 0.0628, 0.5416, 0.6548], ["O", "2i", 0.1035, 0.7885, 0.9129], ["O", "2i", 0.1238, 0.5407, 0.1626], ["O", "2i", 0.2151, 0.9428, 0.708], ["O", "2i", 0.2286, 0.201, 0.9409], ["O", "2i", 0.2454, 0.2789, 0.4602], ["O", "2i", 0.2754, 0.0343, 0.2374], ["O", "2i", 0.3075, 0.5427, 0.9197], ["O", "2i", 0.3688, 0.762, 0.5059], ["O", "2i", 0.449, 0.3642, 0.2833], ["O", "2i", 0.4558, 0.2645, 0.7705]], "relaxed_in": "r²SCAN+U (U = 1 eV on V)", "starting_structure": "a measured one from the Crystallography Open Database", "slab": {"atoms": 222, "thickness_A": 21.6, "surface_cell": {"a": 6.37, "b": 17.76, "gamma": 91.3}}}, "values": {"surface_energy_J_per_m2": 0.92, "ionisation_energy_eV": 6.2, "electron_affinity_eV": 4.5, "ionisation_energy_hse06_eV": 7.13, "electron_affinity_hse06_eV": 3.85, "gap_at_face_eV": 1.41, "filled_surface_states_above_valence_top_eV": 0.29, "tensile_surface_stress_averaged_over_directions_N_per_m": 1.7, "outer_atoms_move_out_from_slab_middle_A": {"O": -0.18}, "moment_within_spheres_of_topmost_atoms_μB": {"V": 1.5}, "their_moment_within_spheres_in_the_crystal_μB": {"V": 1.5}}, "ground_state": {"method": "r²SCAN+U", "program": "dft", "energy_above_hull_meV_per_atom": 0, "magnetic_order": "antiferromagnetic"}, "notes_on_the_results": {"notes": ["Those differ slightly, which adds to the error of any difference between the runs, and can by itself fail a check.", "In HSE06 the crystal and the slab may have their open shells in different states, so its band edges are less sure.", "In the slab's middle, the orbitals that have a U started from the crystal's own filling. Near its faces they went on from a thinner slab's, which had started from that too. The free atoms were slightly shaken. Some or all of the outer V ions ended in another filling than the crystal's. The outer ions' other fillings weren't searched, and one may lie lower."]}, "run_times": {"this_property": ["The learned potential PET-OMat, first guess at the structure, which DFT may not use (74 atoms): 22 s on 4 vCPUs (AMD EPYC).", "The learned potential PET-OMat, screening and relaxations of candidate slabs, 5 runs: from 8 s (at most 96 atoms) to 18 min (at most 200 atoms, 7 faces) on 16 vCPUs (AMD EPYC), summing to 30 min.", "r²SCAN+U relaxation in a fixed cell, 8 runs (spin-polarised): from 1.8 min (74 atoms, 6 k-points, cell with vacuum, 7 steps) to 18 min (222 atoms, 6 k-points, cell with vacuum, 8 steps) on 16 vCPUs (AMD EPYC), summing to 60 min.", "r²SCAN+U single point, 15 runs (spin-polarised): from 27 s (74 atoms, 24 k-points) to 18 min (148 atoms, 12 k-points, cell with vacuum) on 16 vCPUs (AMD EPYC), summing to 75 min.", "r²SCAN+U single point (148 atoms, 54 k-points, spin-polarised, cell with vacuum): 62 min on 32 vCPUs (Intel Xeon).", "r²SCAN+U single point with band energies, 4 runs (spin-polarised): from 26 s (74 atoms, 12 k-points, bands at 1 k-point) to 22 min (222 atoms, 8 k-points, bands at 17 k-points, cell with vacuum) on 16 vCPUs (AMD EPYC), summing to 52 min.", "HSE06 single point with band energies (74 atoms, 6 k-points, bands at 3 k-points, spin-polarised): 1.9 min on 32 vCPUs (AMD EPYC).", "HSE06 single point, with its SCF unconverged (148 atoms, 2 k-points, spin-polarised, cell with vacuum): 27 min on 32 vCPUs (Intel Xeon).", "HSE06 single point, 2 runs (148 atoms, 2 k-points, spin-polarised, cell with vacuum): 2.8 to 6.5 h each on 32 vCPUs.", "r²SCAN+U relaxation in a fixed cell (148 atoms, 3 k-points, spin-polarised, cell with vacuum, 10 steps): 2.9 h on 16 vCPUs (AMD EPYC).", "HSE06 single point, unfinished (74 atoms, 4 k-points, spin-polarised, cell with vacuum): 20 h on 16 vCPUs (AMD EPYC).", "Together these used 770 vCPU-hours.", "These runs were for 4 cuts of its faces together."]}}